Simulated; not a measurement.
{"formula": "Ti4Ga3Al", "space_group": "Pmmm", "property": "relaxed structure and formation energy", "method": {"name": "r²SCAN", "program": "dft", "known_error": "On alloys and other crystals with few anions or none in our tests, it missed measured formation enthalpies by 0.05 eV per atom and volumes by 1.5% on average. Its competing phases and elements may have used any of our builds. Put on one zero, their energies agreed within 0.13 meV per atom in nine of ten, but about one magnetic run in fifty ended in another state."}, "notes": ["A learned potential took the relaxation's first steps, and DFT finished it. No distortion of lower symmetry was looked for, except any that an order of spins or orbitals brings, so the crystal may be unstable against one.", "The hull is built from a list of measured and predicted phases of these elements, in the same method. Most of those were relaxed by a learned potential and then loosely by DFT, which in a few left the potential's cell as it was.", "In our tests the cohesive energies of 22 transition metals missed by 0.4 eV per atom on average, and a compound carries its elements' errors in proportion.", "The states at the Fermi level are averaged over about 0.1 eV.", "A label such as Ti1 counts that element's sites, in the structure's order.", "The formation energy is relative to ω-Ti (lower in r²SCAN than its usual form), α-Ga and fcc Al.", "Our list of phases has no other structure of this formula, so none was compared."], "structure": {"cell": {"a": 3.952, "b": 3.983, "c": 7.913}, "sites": [["Ti", "1a", 0, 0, 0], ["Ti", "1c", 0, 0, 0.5], ["Ti", "2s", 0.5, 0, 0.2473], ["Ga", "1f", 0.5, 0.5, 0], ["Ga", "2r", 0, 0.5, 0.2534], ["Al", "1h", 0.5, 0.5, 0.5]], "relaxed_in": "r²SCAN", "before_relaxation": {"source": "a guess, made by putting other elements into another crystal's structure, and relaxing or resizing it with learned potentials", "space_group": "Pmmm", "cell": {"a": 3.954, "b": 3.991, "c": 7.918}, "sites": [["Ti", "1a", 0, 0, 0], ["Ti", "1c", 0, 0, 0.5], ["Ti", "2s", 0.5, 0, 0.2473], ["Ga", "1f", 0.5, 0.5, 0], ["Ga", "2r", 0, 0.5, 0.2534], ["Al", "1h", 0.5, 0.5, 0.5]]}}, "values": {"formation_energy_eV_per_atom": -0.508, "energy_above_hull_meV_per_atom": 4, "cohesive_energy_eV_per_atom": 4.36, "band_gap_eV": 0.0, "states_at_fermi_level_per_eV_per_atom": 0.64, "unenhanced_sommerfeld_coefficient_mJ_per_K2_per_mol_of_atoms": 1.51, "density_g_per_cm3": 5.7, "volume_Å3_per_atom": 15.57, "magnetic_order": "none", "dimensions_of_bonding": 3, "is_polar": false, "nearest_neighbours_Å": {"Ga–Al": 2.78, "Ti–Ti": 2.78, "Ti–Ga": 2.79}, "neighbours": {"Ti1": "4 Ti at 2.78 Å and 8 Ga (4 at 2.81 and 4 at 2.83 Å) [cuboctahedron]", "Ti2": "4 Ga at 2.79 Å, 4 Al at 2.81 Å and 4 Ti at 2.81 Å [cuboctahedron]", "Ti3": "4 Ti (2 at 2.78 and 2 at 2.81 Å), 6 Ga (2 at 2.79 and 4 at 2.81 Å) and 2 Al at 2.82 Å [cuboctahedron]", "Ga1": "8 Ti (4 at 2.79 and 4 at 2.81 Å) and 4 Ga at 2.82 Å [cuboctahedron]", "Ga2": "2 Al at 2.78 Å, 8 Ti (2 at 2.79, 4 at 2.81 and 2 at 2.83 Å) and 2 Ga at 2.82 Å [cuboctahedron]", "Al": "4 Ga at 2.78 Å and 8 Ti (4 at 2.81 and 4 at 2.82 Å) [cuboctahedron]"}, "shortest_distances_of_other_pairs_Å": {"Al–Al": 3.95}, "lowest_mixture_of_other_formulas": [{"formula": "TiGa", "space_group": "P4/mmm", "share_of_atoms": 0.562, "formation_energy_eV_per_atom": -0.527, "structure_is_from": "the Materials Project"}, {"formula": "Ti5Ga3", "space_group": "I4/mcm", "share_of_atoms": 0.25, "formation_energy_eV_per_atom": -0.507, "structure_is_from": "the Materials Project"}, {"formula": "TiAl2", "space_group": "I4_1/amd", "share_of_atoms": 0.188, "formation_energy_eV_per_atom": -0.471, "structure_is_from": "the Materials Project"}], "energy_above_that_mixture_meV_per_atom": 4}, "notes_on_the_results": {"notes": ["The relaxed crystal is itself among the listed phases, one built by analogy with a form of Ti₄Zn₃Al.", "No lower state came from starting with parallel or opposed spins. The first, coarse run had moments, which died in the relaxation."]}, "run_times": {"relaxation_and_ground_state": ["The learned potential PET-MAD, first guess at the structure, which DFT may not use (8 atoms): 13 s on 4 vCPUs (AMD EPYC).", "r²SCAN single point, 10 runs (8 atoms): from 7 s (280 k-points, light settings) to 19 s (280 k-points, spin-polarised, light settings) on 4 vCPUs (AMD EPYC), summing to 2.2 min.", "r²SCAN single point, 4 runs (16 atoms, spin-polarised, light settings): from 14 s (160 k-points) to 21 s (150 k-points) on 16 vCPUs (AMD EPYC), summing to 67 s.", "r²SCAN relaxation, 2 runs (8 atoms, 294 k-points, spin-polarised, 5 steps): 15 s each on 16 vCPUs (AMD EPYC).", "r²SCAN single point with band energies (8 atoms, 392 k-points, bands at 296 k-points): 9 s on 16 vCPUs (AMD EPYC).", "Together these used 38 vCPU-minutes."]}}